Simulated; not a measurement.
{"formula": "CdPd2F6", "space_group": "P-1", "property": "relaxed structure and formation energy", "method": {"name": "r²SCAN", "program": "dft", "known_error": "On oxides and halides in our tests, it missed measured formation enthalpies by 0.07 eV per atom and volumes by 1% on average. Its competing phases and elements may have used any of our builds. Put on one zero, their energies agreed within 0.13 meV per atom in nine of ten, but about one magnetic run in fifty ended in another state."}, "notes": ["The hull is built from a list of measured and predicted phases of these elements, in the same method. Most of those were relaxed by a learned potential and then loosely by DFT, which in a few left the potential's cell as it was.", "In our tests the cohesive energies of 22 transition metals missed by 0.4 eV per atom on average, and a compound carries its elements' errors in proportion.", "A label such as Pd1 counts that element's sites, in the structure's order.", "The formation energy is relative to hcp Cd, fcc Pd (ferromagnetic in r²SCAN, unlike the real metal; the moments lower that metal by about 10 meV per Pd atom) and F₂ molecules.", "Our list of phases has no other structure of this formula, so none was compared."], "caution": "Some of these results are doubtful; see the notes after them.", "values": {"formation_energy_eV_per_atom": -1.675, "energy_above_hull_meV_per_atom": 98, "cohesive_energy_eV_per_atom": 3.29, "band_gap_eV": 0.19, "gap_is_direct": true, "least_direct_gap_eV": 0.19, "density_g_per_cm3": 5.21, "volume_Å3_per_atom": 15.55, "magnetic_order": "none", "dimensions_of_bonding": 3, "is_polar": false, "nearest_neighbours_Å": {"Pd–F": 1.95, "Cd–F": 2.18}, "neighbours": {"Cd": "7 F (6 at 2.18 to 2.34 and 1 at 2.82 Å)", "Pd1": "4 F at 1.95 to 2.03 Å [PdF₄ square, angles 87 to 93°]", "Pd2": "4 F (2 at 1.98 and 2 at 2.00 Å) and 2 Pd at 3.07 and 3.11 Å [PdF₄ square]", "F1 and F4": "1 Pd at 1.95 to 1.96 Å and 1 Cd at 2.18 Å (Pd–F–Cd 112 to 123°)", "F2 and F5": "1 Pd at 1.98 to 2.00 Å and 2 Cd at 2.27 to 2.34 Å", "F3": "2 Pd at 2.00 and 2.03 Å (129° apart) and 1 Cd at 2.82 Å", "F6": "2 Pd at 1.98 and 2.01 Å (128° apart)"}, "shortest_distances_of_other_pairs_Å": {"Cd–Pd": 3.43, "Cd–Cd": 3.74}, "lowest_mixture_of_other_formulas": [{"formula": "PdF2", "space_group": "Pa-3", "share_of_atoms": 0.667, "formation_energy_eV_per_atom": -1.412, "structure_is_from": "the Materials Project"}, {"formula": "CdF2", "space_group": "Fm-3m", "share_of_atoms": 0.333, "formation_energy_eV_per_atom": -2.495, "structure_is_from": "the Materials Project"}], "energy_above_that_mixture_meV_per_atom": 98}, "structure": {"cell": {"a": 6.18, "b": 7.231, "c": 7.073, "alpha": 105.73, "beta": 112.23, "gamma": 89.91}, "sites": [["Cd", "2i", 0.2179, 0.3479, 0.4284], ["Pd", "2i", 0.2512, 0.999, 0.0043], ["Pd", "2i", 0.2538, 0.5029, 0.0042], ["F", "2i", 0.0812, 0.8729, 0.6982], ["F", "2i", 0.0839, 0.4643, 0.6912], ["F", "2i", 0.1064, 0.2486, 0.986], ["F", "2i", 0.4131, 0.1255, 0.3098], ["F", "2i", 0.4151, 0.5396, 0.3155], ["F", "2i", 0.4046, 0.7588, 0.0397]], "relaxed_in": "r²SCAN", "before_relaxation": {"source": "a calculated one from the Alexandria database", "space_group": "P-1", "cell": {"a": 6.346, "b": 7.243, "c": 7.306, "alpha": 105.31, "beta": 114.09, "gamma": 90.06}, "sites": [["Cd", "2i", 0.2177, 0.347, 0.4341], ["Pd", "2i", 0.2496, 0.9992, 0.0048], ["Pd", "2i", 0.2533, 0.502, 0.0035], ["F", "2i", 0.0875, 0.875, 0.6975], ["F", "2i", 0.0882, 0.4634, 0.6901], ["F", "2i", 0.0978, 0.245, 0.9767], ["F", "2i", 0.4033, 0.1229, 0.3116], ["F", "2i", 0.4075, 0.5396, 0.3155], ["F", "2i", 0.4109, 0.7616, 0.0458]]}}, "notes_on_the_results": {"notes": ["DFT reaches this structure both by itself and after a learned potential has taken the relaxation's first steps. No distortion of lower symmetry was looked for, except any that an order of spins or orbitals brings, so the crystal may be unstable against one.", "With a gap as narrow as this crystal's, r²SCAN can put the wrong valley lowest, as it does in Ge.", "Through its 7 F, Cd shares edges with 2 Cd and 2 Pd, and corners with 4 Pd. Through its 4 F, Pd1 shares an edge with 1 Cd, and corners with 1 Cd and 2 Pd (Pd–F–Pd 128 to 129°). Through its 4 F, Pd2 shares an edge with 1 Cd, and corners with 3 Cd and 2 Pd (Pd–F–Pd 128 to 129°).", "The PdF₂ in the mixture lies 2 meV per atom below its usual form, which is in space group P4_2/mnm (COD 2310524).", "No moments survive from a start with parallel spins.", "The band gap is direct, at Γ.", "In r²SCAN, a gap as narrow as this crystal's is often half the real one, or less."]}, "run_times": {"relaxation_and_ground_state": ["The learned potential PET-MAD, first guess at the structure, which DFT may not use (18 atoms): 10 s on 4 vCPUs (AMD EPYC).", "r²SCAN single point, 7 runs (18 atoms): from 7 s (64 k-points, light settings) to 35 s (192 k-points) on 16 vCPUs (Intel Xeon), summing to 2.1 min.", "r²SCAN relaxation, 3 runs (18 atoms): from 8 s (36 k-points, 4 steps) to 43 s (150 k-points, 8 steps) on 16 vCPUs (Intel Xeon), summing to 60 s.", "r²SCAN single point with band energies, 2 runs (18 atoms, 100 k-points): 12 s (bands at 7 k-points) and 29 s (bands at 258 k-points) on 16 vCPUs (Intel Xeon).", "Together these used 61 vCPU-minutes."]}}